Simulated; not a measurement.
{"formula": "NiSi", "space_group": "Pnma", "property": "relaxed structure and ground state", "method": {"name": "MS2", "program": "VASP 6.6.1", "in_general": "The crystal is relaxed with density functional theory in VASP, a plane-wave PAW code, using MS2, a meta-GGA functional, with spin. DFT starts from a learned potential's guess (PET-MAD or PET-OMat) where that lies near the starting structure, and from the starting structure too where the guess goes far. A few collinear magnetic orders are tried wherever a moment survives, and the relaxation keeps the starting symmetry unless such an order lowers it. All this is at 0 K, for perfectly ordered crystals, without zero-point energy, spin–orbit coupling, a Hubbard U or long-range dispersion forces. VASP gives the energies, forces and stresses, and our own optimiser moves the atoms and the cell, with the stress corrected for the finite cutoff. In our tests, runs on one structure settled in states up to 0.17 eV per atom apart, and volumes were up to 8% too small."}, "values": {"volume_Å3_per_atom": 11.83, "density_g_per_cm3": 6.09, "formation_energy_eV_per_atom": -0.37, "band_gap_eV": 0.0, "magnetic_order": "none"}, "structure": {"cell": {"a": 5.115, "b": 3.35, "c": 5.522}, "sites": [["Ni", "4c", 0.0089, 0.25, 0.1864], ["Si", "4c", 0.1781, 0.25, 0.5862]], "relaxed_in": "MS2", "starting_structure": "a measured one from the Crystallography Open Database", "before_relaxation": {"space_group": "Pnma", "cell": {"a": 5.173, "b": 3.338, "c": 5.605}, "sites": [["Ni", "4c", 0.0078, 0.25, 0.1875], ["Si", "4c", 0.1787, 0.25, 0.5825]]}}, "measured": ["Measured at an unlisted temperature: a = 5.173 Å, b = 3.338 Å and c = 5.605 Å (Lord et al., Journal of Applied Crystallography, 2015; COD 2300558). The relaxed volume is 2.2% smaller. In the measured cell, the relaxed fractional coordinates put every atom within 0.03 Å of its measured place."], "notes_on_the_results": {"notes": ["Relaxed NiSi: space group Pnma, 8 atoms in the primitive cell, 11.83 Å³ per atom, 6.09 g/cm³", "Neighbours: Ni has 6 Si at 2.26 to 2.38 Å and 4 Ni (2 at 2.65 and 2 at 2.66 Å). Si has 6 Ni at 2.26 to 2.38 Å and 2 Si at 2.65 Å.", "Formation energy: −0.370 eV per atom, from ferromagnetic fcc Ni (space group Fm-3m) and Si (space group Fd-3m).", "Magnetism: no moments. No lower state came from starting with parallel spins.", "Band gap (MS2): none, so it is a metal. Its electrons could fill whole bands, but these overlap the next by at least 1.88 eV. The density of states at the Fermi level, averaged over about 0.1 eV, is 0.25 per eV per atom."]}, "run_times": {"this_calculation": ["VASP, MS2 single point, 5 runs (8 atoms): from 3.2 min (240 k-points, light settings) to 8.2 min (480 k-points) on 4 vCPUs (AMD EPYC), summing to 30 min.", "The learned potential PET-OMat, finite-difference Hessian to precondition DFT's relaxation, 2 runs (8 atoms): 9 to 14 s each on 4 vCPUs (AMD EPYC).", "VASP, MS2 relaxation, 2 runs (8 atoms): 11 min (480 k-points, 5 steps) and 18 min (224 k-points, 10 steps) on 16 vCPUs (AMD EPYC).", "VASP, MS2 single point with band energies (8 atoms, 480 k-points, bands at 222 k-points): 7.3 min on 16 vCPUs (AMD EPYC).", "Together these used 12 vCPU-hours."]}}